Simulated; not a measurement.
{"formula": "SrSc2S4", "space_group": "Pnma", "property": "point defect", "of": {"defect": "interstitial H"}, "method": {"name": "HSE06 supercell at one k-point, with the atoms held where r²SCAN left them after a search in PBEsol, and corrected for its size", "program": "VASP 6.6.1, with our DFT code for the band gap and the permittivities, and pydefect 0.10.1 for the correction", "known_error": "Hydrogen's levels were 0.09 eV from measured ones on average in eight semiconductors."}, "notes": ["Charges from +1 to −1 were calculated, in a supercell of 84 atoms whose images lie 11.4 Å apart. There, at one mean-value k-point, away from Γ, VASP relaxed eleven defect structures with PBEsol, and then, with r²SCAN, the best at each charge that the defect held. A relaxation stops, often at its first step in the second functional, once it is predicted to gain under 4 meV more in the first or 8 meV in the second, and that gain is counted. One that runs out of steps may have up to 50 meV left. The size correction (after Kumagai and Oba) uses a static permittivity of 15.1 to 18.8 by axis.", "Only its likeliest places were calculated, so a lower one may have been missed. Only the nearest neighbours are listed, so longer bonds may be left out.", "The remaining notes are on the crystal's structure and ground state.", "The gap in r²SCAN is typically 20 to 30% too narrow, by our tests."], "structure": {"cell": {"a": 11.692, "b": 3.793, "c": 13.707}, "sites": [["Sr", "4c", 0.2392, 0.25, 0.1661], ["Sc", "4c", 0.0598, 0.25, 0.3903], ["Sc", "4c", 0.0811, 0.25, 0.9014], ["S", "4c", 0.0863, 0.25, 0.5747], ["S", "4c", 0.2964, 0.25, 0.8398], ["S", "4c", 0.3777, 0.25, 0.5269], ["S", "4c", 0.4721, 0.25, 0.2844]], "relaxed_in": "r²SCAN", "starting_structure": "a measured one from the Crystallography Open Database"}, "values": {"host_band_gap_eV": 2.33, "stable_charges": [1, -1], "transition_levels": [{"charges": "+1/-1", "above_valence_band_eV": 1.93, "below_conduction_band_eV": 0.4}]}, "ground_state": {"method": "r²SCAN", "program": "our DFT code", "energy_above_hull_meV_per_atom": 0, "magnetic_order": "none"}, "notes_on_the_results": {"notes": ["VASP then ran HSE06 on two of the defect's structures and on the perfect cell, with the atoms held. Those are the states that were stable in r²SCAN or might become so, and the hybrid hasn't tested any other charge. The valence-band top is the perfect cell's highest level, moved by r²SCAN's step from its k-point to the true top, and the gap of 2.3 eV is HSE06's by our DFT code.", "As the Fermi level rises through the gap, the defect's charge goes from +1 to −1. (+1/−1) lies 1.93 eV above the valence-band top and 0.40 eV below the conduction-band bottom. It takes more than one electron at once (negative U), and there the charge 0 lies 0.37 eV higher by a hydrogen-like estimate.", "Counting from the valence-band top, the study from r²SCAN's energies, in the same gap, has (+1/−1) at 1.88 eV.", "At a charge of +1, it has 1 S at 1.37 Å. At a charge of −1, it has 2 Sc at 1.91 Å."]}, "run_times": {"this_property": ["Our DFT code, r²SCAN single point (28 atoms, 20 k-points): 49 s on 4 vCPUs (Intel Xeon Platinum 8259CL).", "Our DFT code, HSE06 single point with band energies (28 atoms, 24 k-points, bands at 2 k-points): 4.1 min on 32 vCPUs (AMD EPYC).", "Our DFT code, r²SCAN single point with band energies (28 atoms, 48 k-points, bands at 4 k-points): 11 s on 16 vCPUs (AMD EPYC).", "Our DFT code, r²SCAN DFPT Γ-point phonons, permittivity and Born charges with their ground state (28 atoms, 24 k-points, further k-points of its own for the field's response): 2.6 min on 16 vCPUs (AMD EPYC).", "pydefect, finite-size charge corrections, 13 runs: 2 s each on 4 vCPUs, summing to 26 s.", "Its runs, timed or not, include those on the perfect crystal, and the semilocal search for the defect's structures."]}}